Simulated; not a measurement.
{"step": "MoO2(NH2)* → MoO2(NH)* + H*", "face": "β-Mo₂N(001)", "about": "Part of a network of reactions for the thermal atomic layer deposition of Mo2N on itself. The slab was cut from the crystal at rev-vdW-DF2's lattice (a = 4.244, c = 7.987 Å), and is 10.3 Å thick, with its lowest 67% of atoms held and Mo and N outermost. In rev-vdW-DF2 it had the lowest surface energy of 12 endings with the film's own formula, of 8 low-index faces that aren't polar, each in its smallest cell. In rev-vdW-DF2's tests of this slab with Cl, CO and an adatom, a finer k-mesh than the energies' moved an energy of adsorption by up to 0.03 eV (1.3%), a wider cell (where the site was the same) by 0.01 eV (0.4%), and more held layers by 0.01 eV (0.6%), where the percentages are of those energies' mean size. In rev-vdW-DF2 3.5% of the bulk crystal's phonon modes are imaginary, down to 125i cm⁻¹, so it may distort, though this slab didn't. By that functional's static energies this ending would take up more N wherever the film is stable, so a lone fragment here binds to a face that would probably be partly covered. Vibrations are taken on a rigid slab, so by the reduced mass the stretch of a bond to one of its N, other than H's, can be a quarter or more too low. The film is taken to be this form of the crystal, though it may grow in another, or be amorphous.", "method": "Plane-wave PAW DFT in our DFT code. rev-vdW-DF2 made the structures and vibrations, from starts that learned potentials proposed, and r²SCAN+rVV10, optB88-vdW and RPBE are single points on those structures. optB88-vdW is close kin to rev-vdW-DF2, so their agreement shows little, and RPBE has no dispersion, so it binds large fragments too weakly. A star marks what is adsorbed. Each fragment is alone in its cell on a clean face, where a film that grows is crowded and rough. Energies are electronic, with no zero-point energy unless they say so. The slab is Mo72N36, with its lowest 72 atoms held, in a cell of 1.08 nm² by 25 Å, with a dipole correction. Its k-mesh is 2×2 shifted for structures and 3×3 shifted for energies, which are extrapolated from a Gaussian smearing of 0.2 eV. Each energy had a search for lower electronic states. rev-vdW-DF2's also tested for a magnet, and the other methods have spin only where it found one. Wavenumbers are with the slab held still, so by the reduced mass the stretch of a bond to one of its atoms is too low, by up to about half where that atom is much the lighter. Reactants and products are each at their lowest found, and apart, from runs that aren't among those timed here. Atoms count as bonded within 1.22 times the sum of their covalent radii plus 0.1 Å, and hollows of different stacking aren't told apart.", "search": "The learned potential PET-MAD began 18 scans and 40 guesses with the bonds half made, and refined the lowest, which it also tried at 24 other places. Another learned potential climbed from 32 copies of the lowest tops. DFT tried 2 of the lowest paths, and a lower one may exist. Moves between sites and conformers are taken to be faster than the step. One calculator jumped between all these structures, which is the likely cause of any warning on its trajectory's energy.", "known_errors": ["Against 15 barriers of small molecules on Ru, Rh, Ir and NiAl, derived from measurements (three are those of functionals that match molecular beams, one of them RPBE), the mean absolute error was 0.41 eV (46% of the mean size) in rev-vdW-DF2, 0.50 (55%) in r²SCAN+rVV10, 0.35 (39%) in optB88-vdW and 0.16 (18%) in RPBE. On average rev-vdW-DF2 put the 7 from the gas 0.56 eV (77%) too low, the 5 splittings on the surface 0.29 eV (31%) too low and the 3 recombinations 0.28 eV (22%) too high. In rev-vdW-DF2, 29 differences between them of over 0.2 eV (0.87 on average) were 58% off, and 86% had the right sign. So rev-vdW-DF2 missed our pass mark (0.2 eV and 25%, with differences under 50% off and 85% right in sign). RPBE met it. Trends between faces are barely tested. No measured case had a halogen, a precursor or a large ligand, or was on Mo or a silicide.", "In all 26 whole reactions that were checked against tabulated enthalpies (of metal halides, carbonyls and RuO₄), all four methods put the way from the gaseous precursor to the film too far uphill, by a mean 1.6 to 1.9 eV a molecule (47% to 57% of the mean size). Their spread doesn't show this error, and how it's shared among the steps is unknown.", "A random 162 steps were searched again on PET-MAD alone, about three times as hard and from another seed. In rev-vdW-DF2 its top was over 0.1 eV lower (about 14% of a typical barrier) in 24, and that much higher in 11. Only 10 of the lower ones were converged saddles that lead to the products, and those were at most 0.5 eV lower.", "As a test of the program alone, VASP made r²SCAN+rVV10 single points on the same structures for 1099 steps of smaller fragments without spin. Its barriers differed from our DFT code's by a mean 0.004 eV (0.6% of their mean size), and by at most 0.03."], "outcome": "The top is a saddle that was converged on DFT's forces, with a negative curvature along its mode. DFT relaxations from its two sides gave the structures before and after it. Those could stop at 0.05 eV/Å, so either may be a shelf and no true minimum.", "top_above_the_reactants_eV": {"rev-vdW-DF2": 1.32, "r²SCAN+rVV10": 1.37, "optB88-vdW": 1.35, "RPBE": 1.35, "range": "0.05 eV, 4% of their mean size (0.05 eV without RPBE)"}, "reaction_energy_eV": {"rev-vdW-DF2": 0.13, "r²SCAN+rVV10": 0.13, "optB88-vdW": 0.18, "RPBE": 0.21, "range": "0.08 eV, 49% of their mean size (0.05 eV without RPBE)", "signs": "agree"}, "rates": {"about": "By transition-state theory, at kT/h over the highest in free energy of the top and the two sides, with no tunnelling, diffusion or count of equivalent paths. Where two fragments meet, a constant is per site, and is to be multiplied by both coverages. The adsorbate's atoms vibrate harmonically on a rigid slab, with imaginary modes and those under 50 cm⁻¹ raised to that, which understates the entropy of what is loosely bound.", "°C": [200, 300, 400], "forward": {"rev-vdW-DF2_zero_point_change_to_the_top_eV": -0.23, "rev-vdW-DF2_prefactor_over_the_top_at_300_°C_per_s": "1.4e+13", "log10_rate_constant_per_s": {"rev-vdW-DF2": [1.4, 3.6, 5.1], "r²SCAN+rVV10": [0.9, 3.1, 4.7], "optB88-vdW": [1.1, 3.2, 4.8], "RPBE": [1.1, 3.3, 4.9], "range": [0.5, 0.5, 0.4], "range_without_RPBE": [0.5, 0.5, 0.4]}}, "backward": {"rev-vdW-DF2_zero_point_change_to_the_top_eV": -0.01, "rev-vdW-DF2_prefactor_over_the_top_at_300_°C_per_s": "1.1e+13", "log10_rate_constant_per_s": {"rev-vdW-DF2": [0.5, 2.7, 4.3], "r²SCAN+rVV10": [-0.1, 2.3, 3.9], "optB88-vdW": [0.6, 2.8, 4.3], "RPBE": [1.0, 3.1, 4.6], "range": [1.1, 0.8, 0.7], "range_without_RPBE": [0.7, 0.5, 0.4]}}}, "in_rev-vdW-DF2": {"apart": {"MoO2(NH2)*": "Mo to 4 Mo; N to 1 Mo; O to 1 Mo (×2)", "MoO2(NH)*": "Mo to 4 Mo; N to 1 Mo; O to 1 Mo (×2)", "H*": "H to 4 Mo"}, "along_the_path": {"before": {"eV_against_the_top_on_the_structures_mesh": -1.03, "parting_N2–H3_Å": 1.02, "bonded": "Mo to 4 Mo; N to 1 Mo; O to 1 Mo (×2)"}, "top": {"eV_against_the_top_on_the_structures_mesh": 0.0, "parting_N2–H3_Å": 1.44, "bonded": "Mo to 4 Mo; N to 1 Mo; H to 2 Mo; O to 1 Mo (×2)"}, "after": {"eV_against_the_top_on_the_structures_mesh": -0.97, "parting_N2–H3_Å": 2.68, "bonded": "Mo to 4 Mo; N to 1 Mo; H to 4 Mo; O to 1 Mo (×2)"}}, "at_the_top": {"bonds_to_the_slab_Å": {"Mo1–Mo(s)": [2.61, 2.77, 2.81, 3.33], "N2–Mo(s)": [2.15], "H3–Mo(s)": [1.91, 2.16], "O5–Mo(s)": [2.07], "O6–Mo(s)": [2.06]}, "own_bonds_Å": {"Mo1–N2": 1.94, "N2–H4": 1.03, "Mo1–O5": 1.83, "Mo1–O6": 1.85}, "bader_charge_e": -1.26, "bader_charges_e": {"Mo1": 1.55, "N2": -1.12, "H3": -0.03, "H4": 0.36, "O5": -1.01, "O6": -1.01}, "work_function_eV": {"clean": 4.15, "with_it": 4.39}, "d_band_centre_of_the_bonded_atoms_when_clean_eV": -0.31, "largest_move_of_a_slab_atom_Å": 0.18, "wavenumbers_cm-1": "1257i 100 106 185 205 227 269 355 362 393 457 587 665 695 712 939 1268 3358", "structure_Å": "Mo1 0.00 0.00 1.72; N2 1.35 1.38 1.87; H3 1.75 2.48 1.03; H4 2.22 1.26 2.40; O5 0.67 -1.70 1.89; O6 -1.69 0.74 1.89; Mo(s) 1.23 1.17 -0.26; Mo(s) -1.84 -1.87 -0.34; Mo(s) -1.78 1.00 -0.15; Mo(s) 1.07 -1.82 -0.14; Mo(s) 1.25 4.12 -0.27"}}, "run_times": ["a search for a fragment's poses with the learned potential PET-MAD (114 atoms): 975 s on 16 vCPUs (AMD EPYC).", "a search for a step's saddles with the learned potential PET-MAD (114 atoms): 729 s on 16 vCPUs (AMD EPYC).", "rev-vdW-DF2 search for a saddle and its ends in our DFT code, with the learned potential PET-MAD choosing the steps (114 atoms): 1,266 s on 16 vCPUs (AMD EPYC).", "rev-vdW-DF2 relaxation of a slab in our DFT code (108 atoms): 56 s on 16 vCPUs (AMD EPYC).", "rev-vdW-DF2 single point on a slab in our DFT code, with a search for lower electronic states, 3 runs (108 to 114 atoms): 35 to 646 s each on 16 vCPUs (AMD EPYC, Intel Xeon).", "r²SCAN+rVV10 single point on a slab in our DFT code, with a search for lower electronic states, 2 runs (108 to 114 atoms): 332 to 663 s each on 16 vCPUs (Intel Xeon).", "optB88-vdW single point on a slab in our DFT code, with a search for lower electronic states, 2 runs (108 to 114 atoms): 106 to 247 s each on 16 vCPUs (Intel Xeon).", "RPBE single point on a slab in our DFT code, with a search for lower electronic states, 2 runs (108 to 114 atoms): 51 to 180 s each on 16 vCPUs (AMD EPYC, Intel Xeon).", "searches for saddles and their ends with a learned potential, and not DFT (114 atoms): 19 s on one shared H100.", "rev-vdW-DF2 force constants of an adsorbate by finite differences in our DFT code (114 atoms): 621 s on 16 vCPUs (AMD EPYC)."]}